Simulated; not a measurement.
{"step": "CH3* → CH2* + H*", "covered_by": "CH3*, 12 in the cell, or 7.8 a nm²", "face": "NbSi₂(10-12)", "about": "Part of a network of reactions for the thermal atomic layer deposition of NbSi2 on itself. The slab was cut from the crystal at rev-vdW-DF2's lattice (a = 4.810, c = 6.607 Å), and is 7.6 Å thick, with its lowest 52% of atoms held and Si outermost. In rev-vdW-DF2 it had the lowest surface energy, by only 1 to 3%, of 24 endings of 6 low-index faces that aren't polar, each in its smallest cell, at chemical potentials midway between those of the film's equilibria with its two neighbouring solids. In rev-vdW-DF2's tests of this slab with Cl, CO and an adatom, a finer k-mesh than the energies' moved an energy of adsorption by up to 0.006 eV (0.5%), a wider cell (where the site was the same) by 0.01 eV (1.0%), and more held layers by 0.03 eV (2.5%), where the percentages are of those energies' mean size.", "method": "Plane-wave PAW DFT in our DFT code. rev-vdW-DF2 made the structures and vibrations, from starts that learned potentials proposed, and r²SCAN+rVV10, optB88-vdW and RPBE are single points on those structures. optB88-vdW is close kin to rev-vdW-DF2, so their agreement shows little. RPBE has no dispersion, so it binds large fragments too weakly, to the slab and to each other. A star marks what is adsorbed. Energies are electronic, with no zero-point energy unless they say so. PET-MAD ran with D3 dispersion. The slab is Nb27Si60, with its lowest 45 atoms held, in a cell of 1.53 nm² by 25 Å, with a dipole correction. Its k-mesh is 2×2 shifted for structures and 3×3 shifted for energies, which are extrapolated from a Gaussian smearing of 0.2 eV. Each energy had a search for lower electronic states. rev-vdW-DF2's also tested for a magnet, and the other methods have spin only where it found one. In a bond or a structure the slab's atoms are marked (s) and the layer's (l), and z is from the slab's highest atom under the layer alone. Atoms count as bonded within 1.22 times the sum of their covalent radii plus 0.1 Å, and hollows of different stacking aren't told apart. Wavenumbers are with the slab held still, so by the reduced mass the stretch of a bond to one of its atoms is too low, by up to about half where that atom is much the lighter. The layer is held still too, so the stretch of a heavy atom's bond to one of its light atoms can be several times too low. The layer's copies are spectators, and whatever the equation names is added to them. Every structure has that same count, which stay whole on the slab but are arranged anew, and its energy is taken against the layer alone, as its own search arranged it, which needn't be the lowest way. What is added can squeeze the spectators into the rest of a small cell, which can cost more than on a wide face at this coverage. Only a metal atom that is added, bare or in a complex, may bond to spectators, and not if one of its ligands is their like. Any other bond to one counts as another species, and so as another step. Whether such a layer would form, or last at a process's temperature, isn't tested here. Each reactant and product is at its lowest found, in a cell of its own with the whole layer.", "the_layer_alone_in_rev-vdW-DF2": {"copies_by_their_bonds": {"C to 1 Si": 6, "C to 1 Nb and 1 Si; H to 1 Nb": 5, "C to 1 Nb": 1}, "it_rebuilds_the_face": "It moves atoms of the slab by up to about 1.5 Å."}, "search": "The learned potential PET-MAD began 18 scans and 40 guesses with the bonds half made, tried tops in 64 further arrangements of the spectators, and refined the lowest. DFT tried 3 of its lowest paths, and a lower one may exist. Moves between sites, of the spectators too, are taken to be faster than the step.", "known_errors": ["Against 15 barriers of small molecules on Ru, Rh, Ir and NiAl, derived from measurements (three are those of functionals that match molecular beams, one of them RPBE), the mean absolute error was 0.41 eV (46% of the mean size) in rev-vdW-DF2, 0.50 (55%) in r²SCAN+rVV10, 0.35 (39%) in optB88-vdW and 0.16 (18%) in RPBE. On average rev-vdW-DF2 put the 7 from the gas 0.56 eV (77%) too low, the 5 splittings on the surface 0.29 eV (31%) too low and the 3 recombinations 0.28 eV (22%) too high. In rev-vdW-DF2, 29 differences between them of over 0.2 eV (0.87 on average) were 58% off, and 86% had the right sign. So rev-vdW-DF2 missed our pass mark (0.2 eV and 25%, with differences under 50% off and 85% right in sign). RPBE met it. Trends between faces are barely tested. No measured case had a halogen, a precursor or a large ligand, or was on Mo or a silicide.", "That check is of clean faces. Among spectators only two values were checked, water's binding among O on Ru and CO's barrier to burning among O on Rh (with 0.44 of a layer, against the measured 0.5), and the mean absolute error was 0.18 eV (20% of the mean size) in rev-vdW-DF2, 0.33 (37%) in r²SCAN+rVV10, 0.18 (21%) in optB88-vdW and 0.27 (30%) in RPBE. These are too few for a pass.", "A lower arrangement may exist. A fragment that is no step's reactant has seldom had such a start.", "Of 161 random states and tops on covered faces, a search twice as long from another seed found one lower by over 0.1 eV for 29 (18%), by 1.12 eV at most, and only a higher one for 25. It found one for 1 of the 2 that had none.", "In 14 random cases with no spin in the narrower cells, VASP's r²SCAN+rVV10 gave the saddles' heights over their two ends within 0.008 eV of this program's on average (1.0% of their mean size), and 0.04 eV at worst."], "outcome": "The top is a saddle that was converged on DFT's forces, with a negative curvature along its mode. DFT relaxations from its two sides gave the structures before and after it. Those could stop at 0.05 eV/Å, so either may be a shelf and no true minimum.", "top_above_the_reactants_eV": {"covered": {"rev-vdW-DF2": 0.61, "r²SCAN+rVV10": 0.66, "optB88-vdW": 0.68, "RPBE": 0.79, "range": "0.18 eV, 26% of their mean size (0.07 eV without RPBE)"}, "clean": {"rev-vdW-DF2": 0.91, "r²SCAN+rVV10": 0.94, "optB88-vdW": 0.94, "RPBE": 0.93}}, "top_above_the_products_eV": {"covered": {"rev-vdW-DF2": 0.74, "r²SCAN+rVV10": 0.94, "optB88-vdW": 0.83, "RPBE": 0.83, "range": "0.20 eV, 24% of their mean size (0.20 eV without RPBE)"}, "clean": {"rev-vdW-DF2": 0.82, "r²SCAN+rVV10": 0.88, "optB88-vdW": 0.83, "RPBE": 0.68}}, "reaction_energy_eV": {"covered": {"rev-vdW-DF2": -0.13, "r²SCAN+rVV10": -0.28, "optB88-vdW": -0.15, "RPBE": -0.04, "range": "0.24 eV, 160% of their mean size (0.15 eV without RPBE)", "signs": "agree"}, "clean": {"rev-vdW-DF2": 0.09, "r²SCAN+rVV10": 0.06, "optB88-vdW": 0.11, "RPBE": 0.25}}, "rise_of_the_top_from_the_clean_face_eV": {"rev-vdW-DF2": 0.58, "r²SCAN+rVV10": 0.8, "optB88-vdW": 0.56, "RPBE": 0.8, "range": "0.24 eV, 35% of their mean size (0.24 eV without RPBE)", "signs": "agree"}, "rates": {"about": "By transition-state theory, at kT/h over the highest in free energy of the top and the two sides, with no tunnelling, diffusion or count of equivalent paths. Where two fragments meet, a constant is per site, and is to be multiplied by both coverages. The adsorbate's atoms vibrate harmonically on a rigid slab, with imaginary modes and those under 50 cm⁻¹ raised to that, which understates the entropy of what is loosely bound. They leave out the layer's own vibrations and the entropy of its arrangements.", "°C": [200, 300, 400], "forward": {"rev-vdW-DF2_zero_point_change_to_the_top_eV": -0.14, "rev-vdW-DF2_prefactor_over_the_top_at_300_°C_per_s": "3.4e+12", "log10_rate_constant_per_s": {"rev-vdW-DF2": [7.5, 8.4, 9.1], "r²SCAN+rVV10": [7.0, 8.0, 8.7], "optB88-vdW": [6.7, 7.8, 8.5], "RPBE": [5.6, 6.8, 7.7], "range": [1.9, 1.6, 1.4], "range_without_RPBE": [0.8, 0.6, 0.6]}}, "backward": {"rev-vdW-DF2_zero_point_change_to_the_top_eV": -0.06, "rev-vdW-DF2_prefactor_over_the_top_at_300_°C_per_s": "1.8e+13", "log10_rate_constant_per_s": {"rev-vdW-DF2": [6.0, 7.3, 8.3], "r²SCAN+rVV10": [3.8, 5.5, 6.8], "optB88-vdW": [4.9, 6.5, 7.5], "RPBE": [5.0, 6.5, 7.6], "range": [2.2, 1.8, 1.5], "range_without_RPBE": [2.2, 1.8, 1.5]}}}, "in_rev-vdW-DF2": {"apart": {"CH3*": "C to 1 Nb and 1 Si; H to 1 Nb", "CH2*": "C to 1 Nb and 2 Si; H to 1 Nb", "H*": "H to 1 Nb and 1 Si"}, "along_the_path": {"before": {"eV_against_the_top_on_the_structures_mesh": -0.6, "parting_C1–H3_Å": 1.14, "bonded": "C to 1 Nb and 1 Si; H to 1 Nb"}, "top": {"eV_against_the_top_on_the_structures_mesh": 0.0, "parting_C1–H3_Å": 1.63, "bonded": "C to 1 Nb and 1 Si; H to 1 Nb"}, "after": {"eV_against_the_top_on_the_structures_mesh": -0.29, "parting_C1–H3_Å": 2.25, "bonded": "C to 1 Nb and 1 Si; H to 2 Nb"}}, "at_the_top": {"bonds_to_the_slab_Å": {"C1–Si(s)": [1.85], "C1–Nb(s)": [2.43], "H3–Nb(s)": [1.87]}, "own_bonds_Å": {"C1–H2": 1.1, "C1–H4": 1.09}, "bader_charge_e": -1.11, "bader_charges_e": {"C1": -1.0, "H2": 0.06, "H3": -0.2, "H4": 0.03}, "work_function_eV": {"the_layer_alone": 3.68, "with_it": 3.77}, "wavenumbers_cm-1": "1008i 254 348 473 607 656 765 912 1315 1606 2998 3062", "to_the_nearest_spectators_Å": ["H2–H(l) 2.13", "H4–H(l) 2.14", "H3–C(l) 2.59"], "structure_Å": "C1 0.00 0.00 -0.38; H2 -1.06 -0.09 -0.11; H3 0.86 -1.24 -0.99; H4 0.62 -0.15 0.51; Nb(s) -0.41 -1.35 -2.36; Si(s) 0.46 1.46 -1.43; H(l) -2.05 1.56 0.79; H(l) 2.43 0.82 1.10; C(l) 1.01 -3.22 0.68"}}, "doubts": ["Some of these results are doubtful; see the notes after them."], "notes_on_the_results": {"doubts": ["CH3*, with the layer, moves an atom of the slab by about 2.04 Å, so it doesn't simply lie on the face as that was cut.", "CH2*, with the layer, moves an atom of the slab by about 1.55 Å, so it doesn't simply lie on the face as that was cut.", "In rev-vdW-DF2 2 of 5 starts of CH2* didn't stay as they were. The lowest of those moved an atom of the surface by 2.7 Å, 0.46 eV below the given state, which may be short-lived.", "H*, with the layer, moves an atom of the slab by about 1.4 Å, so it doesn't simply lie on the face as that was cut.", "The top, with the layer, moves an atom of the slab by about 2.06 Å, so it doesn't simply lie on the face as that was cut."]}, "run_times": ["a search for a fragment's layers with the learned potential PET-MAD (167 atoms): 6,294 s on 16 vCPUs (AMD EPYC).", "anneals by molecular dynamics, and relaxations with a learned potential, and not DFT (135 atoms): 96 s on one shared H100.", "relaxations with a learned potential, and not DFT (135 atoms): 2 s on one shared H100.", "rev-vdW-DF2 relaxation of a slab in our DFT code, 5 runs (135 atoms): 147 to 430 s each on 16 vCPUs (AMD EPYC, Intel Xeon).", "rev-vdW-DF2 single point on a slab in our DFT code, with a search for lower electronic states, 3 runs (135 to 139 atoms): 59 to 666 s each on 16 vCPUs (AMD EPYC, Intel Xeon).", "a search for a fragment's poses with the learned potential PET-MAD (91 atoms): 229 s on 16 vCPUs (Intel Xeon).", "a search for a step's saddles with the learned potential PET-MAD, 2 runs (91 to 139 atoms): 1,028 to 2,042 s each on 16 vCPUs (Intel Xeon).", "a search for a fragment's poses among spectators with the learned potential PET-MAD (139 atoms): 946 s on 16 vCPUs (Intel Xeon).", "rev-vdW-DF2 search for a saddle and its ends in our DFT code, with the learned potential PET-MAD choosing the steps (139 atoms): 1,506 s on 16 vCPUs (Intel Xeon).", "r²SCAN+rVV10 single point on a slab in our DFT code, with a search for lower electronic states, 2 runs (135 to 139 atoms): 246 to 408 s each on 16 vCPUs (AMD EPYC, Intel Xeon).", "optB88-vdW single point on a slab in our DFT code, with a search for lower electronic states, 2 runs (135 to 139 atoms): 78 to 104 s each on 16 vCPUs (AMD EPYC, Intel Xeon).", "RPBE single point on a slab in our DFT code, with a search for lower electronic states, 2 runs (135 to 139 atoms): 64 to 142 s each on 16 vCPUs (AMD EPYC, Intel Xeon).", "rev-vdW-DF2 force constants of an adsorbate by finite differences in our DFT code (139 atoms): 942 s on 16 vCPUs (Intel Xeon)."]}